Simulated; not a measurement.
{"formula": "Zn2InGaO5", "space_group": "P6_3/mmc", "property": "surface energy and band edges", "of": {"face": "(1 0 -1 2)", "termination": "half a plane of O, with O at 0.29 Å, half a plane of Ga at 0.49 Å, Zn at 0.78 Å, half a plane of O at 0.97 Å and O at 1.21 Å beneath it as cut"}, "method": {"name": "r²SCAN on a slab", "program": "dft", "known_error": "In our r²SCAN tests on ten faces, ionisation energies were 0.8 eV too low on average and up to 1.7 (MgO and ZnO), and seven faces' affinities 0.4 eV off on average and up to 1.2; the surface energy is untested."}, "notes": ["The band edges are the crystal's own, and leave out the face's states in the gap.", "The cut isn't flat, but goes round some atoms.", "The cut breaks 7.9 In–O (2.19 Å), 5.2 Zn–O (2.00 Å) and 2.6 Ga–O (1.91 Å) bonds per nm², for the two new faces together.", "The slab is bare and stoichiometric. A learned potential (PET-OMat) chose its cut and starting positions, from which r²SCAN relaxed it, with its middle held. A reconstruction may have been missed.", "The remaining notes are on the crystal's structure and ground state.", "The gap of an oxide of Zn, Cd, In or tetravalent Sn in r²SCAN is often half the real one."], "caution": "Some of these results are doubtful; see the notes after them.", "values": {"surface_energy_J_per_m2": 1.27, "ionisation_energy_eV": 6.29, "electron_affinity_eV": 4.47, "gap_at_face_eV": 1.71, "filled_surface_states_above_valence_top_eV": 0.11, "tensile_surface_stress_averaged_over_directions_N_per_m": 0.8, "outer_atoms_move_out_from_slab_middle_A": {"O": 0.69}}, "structure": {"cell": {"a": 3.3, "c": 22.372}, "sites": [["Zn", "4f", "1/3", "2/3", 0.1357], ["In", "2a", 0, 0, 0], ["Ga", "2b", 0, 0, 0.25], ["O", "2c", "1/3", "2/3", 0.25], ["O", "4e", 0, 0, 0.1623], ["O", "4f", "1/3", "2/3", 0.0482]], "relaxed_in": "r²SCAN", "starting_structure": "a calculated one from the Materials Project", "slab": {"atoms": 108, "thickness_A": 16.6, "surface_cell": {"a": 3.3, "b": 23.09, "gamma": 90.0}}}, "ground_state": {"method": "r²SCAN", "program": "dft", "energy_above_hull_meV_per_atom": 16, "magnetic_order": "none"}, "notes_on_the_results": {"notes": ["Relaxing moves In atoms by up to 1.7 Å, so the values are of a face that has rearranged, and may no longer end as it was cut.", "A calculation of the band edges in HSE06 failed."]}, "run_times": {"this_property": ["The learned potential PET-OMat, first guess at the structure, which DFT may not use (18 atoms): 11 s on 4 vCPUs (AMD EPYC).", "The learned potential PET-OMat, screening and relaxations of candidate slabs, 5 runs: from 55 s (at most 128 atoms, 1 face) to 4.7 min (at most 200 atoms, 5 faces) on 16 vCPUs, summing to 14 min.", "r²SCAN relaxation in a fixed cell, 6 runs (cell with vacuum): from 32 s (72 atoms, 5 k-points, 5 steps) to 1.9 min (198 atoms, 3 k-points, 5 steps) on 16 vCPUs, summing to 5.9 min.", "r²SCAN single point, 6 runs: from 12 s (18 atoms, 60 k-points) to 62 s (72 atoms, 4 k-points, cell with vacuum) on 4 vCPUs, summing to 3.4 min.", "r²SCAN single point, 12 runs: from 25 s (72 atoms, 7 k-points, cell with vacuum) to 8.0 min (108 atoms, 51 k-points, cell with vacuum) on 16 vCPUs (AMD EPYC), summing to 24 min.", "r²SCAN single point with band energies, 3 runs (cell with vacuum): from 79 s (108 atoms, 7 k-points, bands at 16 k-points) to 3.4 min (198 atoms, 4 k-points, bands at 13 k-points) on 16 vCPUs (AMD EPYC), summing to 6.2 min.", "r²SCAN single point with band energies (18 atoms, 49 k-points, bands at 1 k-point): 12 s on 4 vCPUs (AMD EPYC).", "HSE06 single point with band energies (18 atoms, 49 k-points, bands at 3 k-points): 29 s on 16 vCPUs (AMD EPYC).", "HSE06 single point (72 atoms, 4 k-points, cell with vacuum): 18 min on 16 vCPUs (AMD EPYC).", "HSE06 single point (126 atoms, 3 k-points, cell with vacuum): 38 min on 32 vCPUs (Intel Xeon).", "HSE06 single point, unfinished (72 atoms, 4 k-points, cell with vacuum): 6.7 h on 16 vCPUs (AMD EPYC).", "Together these used 146 vCPU-hours.", "These runs were for 5 cuts of its faces together."]}}